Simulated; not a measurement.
{"formula": "Ni2GaSe3", "space_group": "Cc", "property": "relaxed structure and formation energy", "method": {"name": "r²SCAN", "program": "dft", "known_error": "On magnetic metals in our tests, it missed measured formation enthalpies by 0.08 eV per atom and volumes by 2% on average. Its competing phases and elements may have used any of our builds. Put on one zero, their energies agreed within 0.13 meV per atom in nine of ten, but about one magnetic run in fifty ended in another state."}, "notes": ["A learned potential took the relaxation's first steps, and DFT finished it. No distortion of lower symmetry was looked for, except any that an order of spins or orbitals brings, so the crystal may be unstable against one.", "The hull is built from a list of measured and predicted phases of these elements, in the same method. Most of those were relaxed by a learned potential and then loosely by DFT, which in a few left the potential's cell as it was.", "In our tests the cohesive energies of 22 transition metals missed by 0.4 eV per atom on average, and a compound carries its elements' errors in proportion.", "A label such as Ni1 counts that element's sites, in the structure's order.", "The formation energy is relative to ferromagnetic fcc Ni, α-Ga and trigonal Se.", "Our list of phases has no other structure of this formula, so none was compared.", "r²SCAN can give a metal moments that are too large, or that the real one lacks, and can choose the wrong order."], "caution": "Some of these results are doubtful; see the notes after them.", "structure": {"cell": {"a": 6.793, "b": 11.658, "c": 6.746, "beta": 110.59}, "sites": [["Ni", "4a", 0.0227, 0.084, 0.039], ["Ni", "4a", 0, 0.2399, 0.5], ["Ga", "4a", 0.0285, 0.4141, 0.0211], ["Se", "4a", 0.3953, 0.0892, 0.1315], ["Se", "4a", 0.3744, 0.2507, 0.6271], ["Se", "4a", 0.4069, 0.418, 0.165]], "relaxed_in": "r²SCAN", "before_relaxation": {"source": "a calculated one from the Open Quantum Materials Database", "space_group": "Cc", "cell": {"a": 6.761, "b": 11.652, "c": 6.697, "beta": 109.45}, "sites": [["Ni", "4a", 0, 0.0835, 0], ["Ni", "4a", 0.0114, 0.2491, 0.5029], ["Ga", "4a", 0.016, 0.4119, 0.0128], ["Se", "4a", 0.3698, 0.0905, 0.1168], ["Se", "4a", 0.3741, 0.2607, 0.636], ["Se", "4a", 0.4041, 0.4168, 0.1337]]}}, "values": {"formation_energy_eV_per_atom": -0.404, "energy_above_hull_meV_per_atom": 86, "cohesive_energy_eV_per_atom": 3.69, "band_gap_eV": 0.0, "states_at_fermi_level_per_eV_per_atom": 0.11, "unenhanced_sommerfeld_coefficient_mJ_per_K2_per_mol_of_atoms": 0.26, "density_g_per_cm3": 5.63, "volume_Å3_per_atom": 20.83, "magnetic_order": "antiferromagnetic", "kind_of_order_is_decided_in_this_method": true, "net_moment_μB_per_formula_unit": 0.0, "dimensions_of_bonding": 3, "is_polar": true, "nearest_neighbours_Å": {"Ni–Se": 2.35, "Ga–Se": 2.41}, "neighbours": {"Ni1": "4 Se (1 at 2.35, 2 at 2.36 and 1 at 2.38 Å) [NiSe₄ tetrahedron, angles 102 to 115°]", "Ni2": "4 Se at 2.35 to 2.39 Å [NiSe₄ tetrahedron, angles 104 to 119°]", "Ga": "4 Se (2 at 2.41, 1 at 2.45 and 1 at 2.46 Å) [GaSe₄ tetrahedron, angles 106 to 114°]", "Se1": "2 Ni at 2.38 and 2.39 Å and 2 Ga at 2.45 and 2.46 Å", "Se2": "3 Ni (1 at 2.35, 1 at 2.36 and 1 at 2.38 Å) and 1 Ga at 2.41 Å", "Se3": "3 Ni (1 at 2.35 and 2 at 2.36 Å) and 1 Ga at 2.41 Å"}, "shortest_distances_of_other_pairs_Å": {"Ni–Ni": 3.65, "Ni–Ga": 3.72, "Ga–Ga": 3.92}, "lowest_mixture_of_other_formulas": [{"formula": "NiGa2Se4", "space_group": "P-3m1", "share_of_atoms": 0.518, "formation_energy_eV_per_atom": -0.619, "structure_is_from": "our own calculations"}, {"formula": "NiSe", "space_group": "P6_3/mmc", "share_of_atoms": 0.333, "formation_energy_eV_per_atom": -0.348, "structure_is_from": "the Materials Project"}, {"formula": "Ni5GaSe2", "space_group": "I4/mmm", "share_of_atoms": 0.148, "formation_energy_eV_per_atom": -0.36, "structure_is_by_analogy": true}], "energy_above_that_mixture_meV_per_atom": 86}, "notes_on_the_results": {"notes": ["The states at the Fermi level are averaged over about 0.1 eV. Its bands overlap so little that this average may be what gives it most of them, so they and the Sommerfeld coefficient are only rough.", "Through its 4 Se, each Ni shares corners with 7 Ni (Ni–Se–Ni 102 to 117°) and 5 Ga. Through its 4 Se, Ga shares corners with 10 Ni and 2 Ga (Ga–Se–Ga 106°).", "Any gap is under 0.05 eV, as the valence and conduction bands touch or nearly do.", "Its bands, in r²SCAN, touch or overlap only slightly, and that functional can close a real gap."]}, "run_times": {"relaxation_and_ground_state": ["The learned potential PET-OMat, first guess at the structure, which DFT may not use (12 atoms): 7 s on 4 vCPUs (Intel Xeon).", "r²SCAN single point, 2 runs (12 atoms): 32 s (36 k-points, spin-polarised) and 38 s (192 k-points, light settings) on 4 vCPUs (AMD EPYC).", "r²SCAN single point, 15 runs (spin-polarised): from 21 s (12 atoms, 192 k-points, light settings) to 2.1 min (12 atoms, 360 k-points) on 16 vCPUs, summing to 13 min.", "r²SCAN relaxation, 3 runs (12 atoms, 180 k-points, spin-polarised): from 93 s (6 steps) to 4.0 min (16 steps) on 16 vCPUs, summing to 7.9 min.", "r²SCAN single point with band energies, 4 runs (12 atoms, 360 k-points, spin-polarised): from 98 s (bands at 9 k-points) to 3.4 min (bands at 470 k-points) on 16 vCPUs (AMD EPYC), summing to 8.4 min.", "Together these used 7.9 vCPU-hours."]}}